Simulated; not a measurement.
{"material": "amorphous Ta₉₂Nb₈ oxide", "family": "optical oxide films and glasses", "design": {"base": "Ta", "second": "Nb", "second_percent": 8, "third": null, "third_percent": 0, "fourth": null, "fourth_percent": 0}, "nominal_atomic_percent": {"Nb": 2.29, "O": 71.43, "Ta": 26.29}, "method": "One cell of this glass, which learned potentials quenched from the melt and DFT then relaxed. One cell's values scatter about the glass's. Springs kept the hot anions from pairing. So fast a quench leaves more disorder than a real glass has, and the composition may really crystallise or unmix. VASP then calculated the cells in r²SCAN+rVV10 at one k-point, without spin. A cell counts as relaxed if no force is over 0.15 eV/Å. A learned potential proposes how the ions follow a strain or a field, and directions in which it slides are pinned. That can leave one cell's modulus a fifth too high. The moduli are Voigt's averages, an upper bound. Neighbours are counted within 1.32 times the cation's usual distance to its three nearest anions, and their means are over the cations. The mean bond length averages each kind of bond's median. The formation energy is from the elements' crystals and molecules, whose runs had their own cutoff and k-meshes, with no correction. The electrons' responses are plain r²SCAN's. The spectrum is of independent electrons on a finer mesh, with the empty bands raised by HSE06's shift. Tauc's line is fitted where α is 30,000 to 200,000 per cm, and no gap is given where it ends well below the cells' lowest transitions. The index is at 633 nm, from ε∞ in a finite field, with that spectrum's dispersion.", "check_against_measurements": {"summary": "Against measurements on dense films and bulk glasses of oxides and oxynitrides, this method's mean error, and its root-mean-square error in a change, were: density 1% low and 5% (45 cases); Young's modulus 18% low and 21% (29 cases); index 1% high and 3% (34 cases); dielectric constant κ 3% low and 37% (76 cases); Tauc gap 13% low and 23% (31 cases, and 1 with no value). Over amorphous materials of all sorts, they were 1% high and 2% for 50 bond lengths, and 1% high and 13% for 53 coordination numbers. No formation energy or thermal conductivity was compared.", "properties": {"density": {"bar": "met", "least_change_taken_as_resolved": "12%"}, "Young's modulus": {"bar": "missed, with an error in a change of 21% (23% among films), against a bar of 11% and 64% for predicting no change", "least_change_taken_as_resolved": "26%"}, "refractive index": {"bar": "missed, with an error in a change of 4.1% among films, against a bar of 3.5% and 19% for predicting no change", "least_change_taken_as_resolved": "7%"}, "dielectric constant κ": {"bar": "missed, with an error in a change of 37% (45% among films), against a bar of 15% and 90% for predicting no change", "least_change_taken_as_resolved": "57%"}, "Tauc gap": {"bar": "missed, with an error in a change of 23%, against a bar of 9% and 39% for predicting no change", "least_change_taken_as_resolved": "26%"}, "mean bond length": {"bar": "missed, with an error in a change of 2.7% among films, against a bar of 2% and 22% for predicting no change", "least_change_taken_as_resolved": "4%"}, "mean coordination number": {"bar": "missed, with an error in a change of 13% (15% among films), against a bar of 10% and 69% for predicting no change", "least_change_taken_as_resolved": "17%"}}}, "atoms_in_the_cell": {"Nb": 3, "O": 70, "Ta": 25}, "density_g_per_cm3": 6.924, "youngs_modulus_gpa": 90.845, "mean_coordination": 5.643, "mean_bond_length_angstrom": 1.959, "formation_energy_ev_per_atom": -2.989, "static_dielectric_constant": 17.899, "refractive_index": 2.083, "tauc_gap_ev": 4.519, "bulk_modulus_gpa": 70.895, "shear_modulus_gpa": 35.309, "electronic_dielectric_constant": 4.152, "hse06_gap_between_levels_at_gamma_ev": 4.369, "failures": [], "structure_from_the_learned_potential": {"cubic_cell_side_angstrom": 11.318, "positions_angstrom": {"Nb": [[6.883, 4.831, 1.025], [11.288, 10.656, 8.044], [10.786, 7.732, 5.43]], "O": [[8.904, 7.763, 8.453], [10.8, 9.435, 6.895], [9.919, 6.601, 6.585], [6.885, 10.727, 8.199], [6.273, 4.031, 5.825], [7.492, 5.506, 7.985], [1.162, 7.825, 10.611], [8.785, 10.408, 2.977], [5.298, 3.788, 1.309], [1.324, 7.714, 5.799], [11.002, 9.401, 4.233], [2.025, 3.399, 6.392], [5.462, 2.482, 3.799], [6.598, 9.816, 1.331], [1.383, 10.39, 2.396], [3.982, 7.683, 10.885], [9.764, 2.473, 10.317], [3.41, 9.343, 4.543], [2.576, 5.811, 9.216], [7.369, 8.147, 3.463], [10.831, 5.302, 10.662], [4.059, 9.452, 1.566], [2.372, 10.396, 11.053], [7.801, 1.602, 3.08], [3.178, 1.415, 0.76], [3.645, 3.622, 10.57], [7.798, 3.28, 0.75], [4.049, 8.278, 6.891], [0.987, 0.723, 7.277], [6.749, 8.161, 10.688], [4.337, 9.551, 9.173], [6.664, 8.733, 6.03], [7.893, 2.067, 5.827], [10.377, 6.638, 3.935], [3.079, 5.784, 6.344], [1.58, 9.585, 8.538], [7.042, 2.427, 8.223], [8.434, 0.447, 0.262], [3.734, 0.554, 3.041], [6.778, 4.779, 3.092], [10.702, 8.564, 1.452], [0.608, 4.413, 3.634], [8.878, 5.507, 1.626], [5.011, 10.765, 6.456], [10.714, 0.355, 1.485], [9.596, 0.591, 8.014], [8.937, 8.533, 5.509], [3.198, 0.987, 8.904], [8.153, 11.005, 5.846], [2.572, 6.556, 3.654], [5.762, 5.628, 10.884], [5.898, 6.871, 1.825], [3.171, 0.938, 5.536], [6.09, 10.688, 3.942], [2.885, 5.616, 0.885], [10.512, 3.561, 1.562], [10.675, 10.598, 9.959], [9.314, 7.476, 10.84], [3.003, 3.592, 2.692], [1.876, 3.199, 8.791], [4.263, 3.017, 7.462], [4.824, 5.117, 8.488], [5.761, 1.126, 1.347], [9.027, 3.937, 4.085], [7.563, 6.165, 5.324], [0.809, 1.5, 10.723], [8.12, 5.202, 10.572], [4.884, 6.883, 4.589], [0.371, 6.052, 1.71], [6.493, 7.723, 8.205]], "Ta": [[6.237, 4.046, 7.635], [5.522, 8.355, 0.765], [7.346, 2.967, 4.325], [4.443, 2.417, 2.245], [10.189, 4.934, 3.023], [5.519, 9.35, 7.703], [3.179, 7.472, 5.442], [7.803, 6.924, 9.704], [3.034, 4.581, 7.754], [7.696, 9.761, 4.539], [1.982, 5.229, 2.586], [6.494, 6.552, 3.836], [2.634, 8.98, 9.935], [11.022, 7.046, 0.155], [4.304, 10.914, 4.732], [2.595, 1.8, 7.084], [9.573, 4.027, 0.021], [2.912, 10.907, 1.557], [7.985, 7.33, 6.779], [10.74, 10.009, 2.539], [7.328, 0.248, 1.731], [2.525, 2.081, 10.216], [10.339, 0.764, 11.025], [3.859, 5.521, 10.613], [7.895, 0.804, 7.392]]}}, "structure_relaxed_by_dft": {"cubic_cell_side_angstrom": 11.241, "positions_angstrom": {"Nb": [[6.892, 4.769, 1.011], [0.073, 10.483, 8.018], [10.684, 7.66, 5.422]], "O": [[8.814, 7.658, 8.458], [10.717, 9.29, 6.896], [9.863, 6.522, 6.588], [6.863, 10.683, 8.156], [6.217, 4.015, 5.768], [7.386, 5.438, 7.956], [1.13, 7.777, 10.516], [8.675, 10.437, 2.886], [5.246, 3.828, 1.23], [1.324, 7.693, 5.706], [10.759, 9.361, 4.204], [1.939, 3.461, 6.337], [5.4, 2.467, 3.734], [6.464, 9.811, 1.419], [1.313, 10.456, 2.481], [3.957, 7.587, 10.803], [9.722, 2.463, 10.213], [3.411, 9.346, 4.535], [2.557, 5.802, 9.173], [7.398, 8.137, 3.478], [10.799, 5.258, 10.59], [3.94, 9.321, 1.559], [2.301, 10.299, 10.973], [7.738, 1.622, 2.986], [3.083, 1.394, 0.729], [3.595, 3.551, 10.477], [7.77, 3.197, 0.765], [3.997, 8.276, 6.899], [0.935, 0.708, 7.145], [6.708, 8.231, 10.627], [4.377, 9.546, 9.248], [6.643, 8.767, 6.073], [7.728, 1.957, 5.786], [10.251, 6.584, 3.917], [3.128, 5.8, 6.313], [1.702, 9.482, 8.381], [7.015, 2.396, 8.196], [8.254, 0.369, 0.01], [3.796, 0.524, 2.951], [6.756, 4.727, 3.079], [10.645, 8.521, 1.461], [0.655, 4.412, 3.678], [8.84, 5.432, 1.639], [4.852, 10.763, 6.522], [10.536, 0.295, 1.226], [9.571, 0.602, 8.3], [8.851, 8.428, 5.536], [3.182, 0.962, 8.738], [8.384, 10.908, 5.909], [2.633, 6.571, 3.606], [5.829, 5.71, 10.765], [5.899, 6.842, 1.829], [3.122, 1.062, 5.386], [6.132, 10.689, 4.104], [2.893, 5.558, 0.864], [10.509, 3.506, 1.594], [10.663, 10.221, 9.847], [9.18, 7.388, 10.862], [2.97, 3.552, 2.647], [1.822, 3.166, 8.707], [4.211, 3.026, 7.367], [4.775, 5.049, 8.511], [5.721, 1.192, 1.224], [8.988, 3.861, 4.127], [7.534, 6.11, 5.311], [0.748, 1.29, 10.379], [8.101, 5.104, 10.503], [4.921, 6.932, 4.594], [0.372, 6.017, 1.721], [6.386, 7.643, 8.195]], "Ta": [[6.157, 3.968, 7.584], [5.466, 8.317, 0.771], [7.278, 2.939, 4.295], [4.401, 2.403, 2.162], [10.151, 4.863, 3.056], [5.455, 9.314, 7.69], [3.18, 7.486, 5.378], [7.675, 6.851, 9.709], [2.976, 4.578, 7.693], [7.76, 9.752, 4.55], [1.998, 5.226, 2.566], [6.505, 6.534, 3.806], [2.652, 8.874, 9.873], [10.929, 7.001, 0.168], [4.305, 10.926, 4.74], [2.502, 1.815, 6.981], [9.572, 3.963, 0.04], [2.839, 10.822, 1.548], [7.883, 7.26, 6.795], [10.63, 10.001, 2.494], [7.293, 0.302, 1.606], [2.464, 1.992, 10.086], [10.144, 0.613, 10.67], [3.896, 5.438, 10.514], [7.933, 0.785, 7.42]]}}, "run_times": ["melt and quench on the learned potential PET-MAD-S 1.6 (with VASP's single points, to correct its pressure), 6 runs (98 atoms): 4,199 to 7,758 s each on 4 vCPUs (AMD EPYC, Intel Xeon).", "r²SCAN+rVV10 relaxation in VASP, 6 runs (98 atoms): 755 to 2,480 s each on 16 vCPUs (AMD EPYC, Intel Xeon).", "r²SCAN response to a field in VASP, 4 runs (98 atoms): 1,616 to 2,881 s each on 16 vCPUs (AMD EPYC, Intel Xeon).", "r²SCAN+rVV10 force constants in VASP, 4 runs (98 atoms): 518 to 1,054 s each on 16 vCPUs (AMD EPYC, Intel Xeon).", "r²SCAN+rVV10 elastic constants in VASP, 5 runs (98 atoms): 832 to 1,442 s each on 16 vCPUs (AMD EPYC, Intel Xeon).", "HSE06 levels in VASP, 4 runs (98 atoms): 259 to 355 s each on 16 vCPUs (AMD EPYC, Intel Xeon).", "r²SCAN optical spectrum in VASP, 4 runs (98 atoms): 523 to 1,082 s each on 16 vCPUs (AMD EPYC, Intel Xeon).", "r²SCAN+rVV10 elastic constants in VASP, with no result: 1,549 s on 16 vCPUs (AMD EPYC)."]}